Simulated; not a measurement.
{"formula": "TeO2", "space_group": "C2", "property": "second-order optical susceptibility", "method": {"name": "r²SCAN perturbation theory to third order, for the electrons at low frequency with the ions held", "program": "The DFT code, with our own scripts for the figures over directions", "known_error": "In our tests on 17 crystals with gaps over 1.5 eV in r²SCAN, a main entry was typically 15% from the one measured with infrared light and at worst 3 times it, in NaNO₂, and small entries were far rougher."}, "notes": ["The response has local fields but no excitons, and keeps r²SCAN's own gap, which is about 3.8 eV on its k-mesh, though a mesh can miss the band edges.", "d is half of χ⁽²⁾, in Voigt's notation with x along a, y along b and z normal to both. Symmetry, and Kleinman's at low frequency, gives the entries that aren't listed, and all change sign in the inverted crystal.", "A powder's d is Kurtz and Perry's root mean square over orientations, which ignores phase matching. The largest d is a size, without its sign.", "The values leave out spin–orbit coupling.", "The remaining notes are on the crystal's structure and ground state.", "The gap in r²SCAN is typically 20 to 30% too narrow, by our tests."], "values": {"powder_d_pm_per_V": 5.77, "largest_d_with_pump_and_harmonic_polarised_alike_pm_per_V": 7.69, "light_polarised_for_that_d": "at θ = 45° from z and φ = 98° from x", "d_pm_per_V": {"d23": 5.44, "d22": 5.33, "d16": 4.01, "d14": -0.2}, "refractive_indices_for_light_polarised": {"along b": 1.939, "at θ = 55° from z and φ = 180° from x": 2.091, "at θ = 35° from z and φ = 0° from x": 2.312}, "miller_ratio_pm_per_V": 0.135}, "measured": ["Measured on TeO2 (P41212): refractive index 2.26 (in the basal plane).", "Measured on TeO2 (tetragonal, P41212): refractive index 2.2738 (at 589 nm, in the basal plane).", "Measured on TeO2 (P41212): refractive index 2.208 (at 1000 nm, in the basal plane)."], "structure": {"cell": {"a": 7.683, "b": 4.657, "c": 5.363, "beta": 95.55}, "sites": [["Te", "4c", 0.1365, 0, 0.2728], ["O", "2a", 0, 0.7901, 0], ["O", "2b", 0, 0.7952, 0.5], ["O", "4c", 0.1959, 0.214, 0.6871]], "relaxed_in": "r²SCAN", "starting_structure": "a calculated one from the Alexandria database"}, "ground_state": {"method": "r²SCAN", "program": "dft", "energy_above_hull_meV_per_atom": 35, "magnetic_order": "none"}, "notes_on_the_results": {"notes": ["Miller's ratio is the powder's d over the cube of the mean linear susceptibility. The run bounds its own numerical error at 0.01 pm/V in an entry of d.", "The remaining notes are on the crystal's structure and ground state.", "The crystal lies 35 meV per atom above another structure of this formula, a measured one (COD 1520934) in space group P2_12_12_1.", "Another structure of this formula, a measured one (COD 1530871) in space group P4_32_12, lies 34 meV per atom below the crystal."]}, "run_times": {"this_property": ["r²SCAN DFPT Raman tensors and χ⁽²⁾ with their ground state (6 atoms, 48 k-points, 180-point k-mesh for the density and further k-points of its own for the field's response): 35 s on 16 vCPUs (Intel Xeon)."]}}